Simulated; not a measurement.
{"formula": "Tl2Cu3CrF12", "space_group": "C2/m", "property": "magnetic ground state among collinear orders", "method": {"name": "r²SCAN+U (U = 3 eV on Cu and 1 eV on Cr)", "program": "dft", "known_error": "On oxides and halides with a U in our tests, it told rightly whether a magnet has a net moment or is an antiferromagnet in 158 of 184, missed measured ordered moments by 0.3 μB on average, and gave an order to 10 of 11 that really have none. Its competing phases and elements may have used any of our builds. Put on one zero, their energies agreed within 0.13 meV per atom in nine of ten, but about one magnetic run in fifty ended in another state."}, "notes": ["The moments are spins alone, and a site's is that within a sphere whose radius is about 0.4 of its atom's shortest bond.", "A label such as Cu2 counts that element's sites, in the structure's order.", "The values with spin–orbit coupling rest on a further run, with no atom moved and the spins started along c. All the others leave it out.", "In our tests on five chlorides and bromides, the gap in r²SCAN with a U was up to 1.5 eV too narrow. We have tested no fluoride, whose gap may be several eV too narrow.", "Where Cu is beyond divalent, the gap and the moments can be false: r²SCAN with a U gave both to LaCuO₃, whose films are paramagnetic metals (Wang et al., arXiv:2504.07369, 2025).", "With a U, an order of the d orbitals can distort a crystal far more than it really does."], "caution": "Some of these results are doubtful; see the notes after them.", "values": {"magnetic_order": "ferrimagnetic", "kind_of_order_is_decided_in_this_method": true, "net_moment_μB_per_formula_unit": 1.0, "magnetisation_T": 0.043, "site_moments_μB": {"Cu2": -0.81, "Cu1": 0.8, "Cr": 1.64, "F1": 0.03, "F2": -0.09}, "with_spin_orbit": {"sizes_of_spin_moments_μB": {"Cu": 0.8, "Cr": 1.64}, "net_spin_moment_μB_per_formula_unit": 1.0}, "without_it_on_the_same_k_points": {"sizes_of_spin_moments_μB": {"Cu": 0.8, "Cr": 1.64}, "net_spin_moment_μB_per_formula_unit": 1.0}, "list_of_orders": [{"order": "the ground state's order (spins opposed in all of the Cu1–Cu2 pairs at 3.48 Å, none of the Cu2–Cu2 pairs at 3.48 Å and all of the Cr–Cu2 pairs at 3.80 Å)", "energy_meV_per_magnetic_atom": -12.2}, {"order": "spins opposed in half of the Cu1–Cu2 pairs at 3.48 Å, all of the Cu2–Cu2 pairs at 3.48 Å, half of the Cr–Cu2 pairs at 3.80 Å and none of the Cr–Cu1 pairs at 3.85 Å", "energy_meV_per_magnetic_atom": -11.6}, {"order": "spins opposed in half of the Cu1–Cu2 pairs at 3.48 Å, all of the Cu2–Cu2 pairs at 3.48 Å, half of the Cr–Cu2 pairs at 3.80 Å and all of the Cr–Cu1 pairs at 3.85 Å", "energy_meV_per_magnetic_atom": -11.2}, {"order": "Cr opposed to Cu (spins opposed in none of the Cu1–Cu2 pairs at 3.48 Å, none of the Cu2–Cu2 pairs at 3.48 Å and all of the Cr–Cu2 pairs at 3.80 Å)", "energy_meV_per_magnetic_atom": -1.6}, {"order": "parallel spins", "energy_meV_per_magnetic_atom": 0}]}, "structure": {"cell": {"a": 12.054, "b": 6.99, "c": 7.689, "beta": 122.58}, "sites": [["Tl", "4i", 0.3752, 0, 0.6859], ["Cu", "2a", 0, 0, 0], ["Cu", "4e", 0.25, 0.25, 0], ["Cr", "2c", 0, 0, 0.5], ["F", "4i", 0.0731, 0, 0.3395], ["F", "4i", 0.3257, 0, 0.0687], ["F", "8j", 0.117, 0.1837, 0.6595], ["F", "8j", 0.1264, 0.1989, 0.0756]], "relaxed_in": "r²SCAN+U (U = 3 eV on Cu and 1 eV on Cr)", "starting_structure": "a calculated one from the Alexandria database"}, "ground_state": {"method": "r²SCAN+U", "program": "dft", "energy_above_hull_meV_per_atom": 47}, "notes_on_the_results": {"notes": ["By their coarse meshes of k-points, the list's energies can be several meV off.", "The crystal's relaxation began in space group R-3m with 18 atoms in the primitive cell, and didn't keep that symmetry.", "Spins are opposed in all of the Cu1–Cu2 pairs at 3.48 Å and in none of the Cu2–Cu2 pairs at 3.49 Å.", "This is the lowest state found from 20 collinear starts. The list's distances and energies, per Cu or Cr atom, are from rougher runs with fewer k-points, on the structure relaxed from parallel spins. With the two compared states relaxed and with the full k-points, this state lies 12.9 meV per Cu or Cr atom below parallel spins. The list leaves out further states, from −11.0 up.", "The electrons with a U may settle in several states, and this is the lowest that a search found in this cell. The orbitals with a U have less symmetry than the starting structure, and the atoms were free to follow. A run that starts from free atoms' orbitals, with high parallel spins, ends instead in a metal. That lies 4 meV per atom above the lowest state that a search of the orbitals finds, with both on a starting guess that a learned potential had relaxed and DFT hadn't."]}}